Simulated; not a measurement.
{"formula": "Y2Ta3Ge4", "space_group": "P2_1/c", "property": "plasma frequency and Fermi velocity", "method": {"name": "r²SCAN", "program": "The DFT code and BoltzTraP2 26.3.1", "known_error": "In our tests on 28 metals, its plasma frequencies missed the measured ones by 13% in the median and were mostly too high, most of all in the magnets Fe and FeSn, at 1.7 and 2.6 times the measured."}, "notes": ["BoltzTraP2 interpolated the bands from 1270 irreducible k-points. The sums over the Fermi surface are at 300 K, without spin–orbit coupling. The plasma frequency is Drude's, unscreened. All electrons are taken to have one mean free path λ, which isn't calculated. Correlations that make electrons heavier are left out."], "structure": {"cell": {"a": 7.128, "b": 7.121, "c": 7.002, "beta": 109.55}, "sites": [["Y", "4e", 0.3135, 0.1707, 0.4417], ["Ta", "2a", 0, 0, 0], ["Ta", "4e", 0.2436, 0.6746, 0.254], ["Ge", "4e", 0.0087, 0.1313, 0.634], ["Ge", "4e", 0.4148, 0.5382, 0.6428]], "relaxed_in": "r²SCAN", "starting_structure": "a calculated one from the Alexandria database"}, "values": {"plasma_frequency_eV": 2.6, "rms_fermi_velocity_1e5_m_per_s": 3.4, "resistivity_times_mean_free_path_1e-16_ohm_m2": 25.8, "lowest_plasma_frequency_eV": 2.4, "highest_plasma_frequency_eV": 2.84, "resistivity_times_mean_free_path_along_best_axis_1e-16_ohm_m2": 21.5, "resistivity_times_mean_free_path_along_worst_axis_1e-16_ohm_m2": 30.6}, "ground_state": {"method": "r²SCAN", "program": "dft", "energy_above_hull_meV_per_atom": 0, "magnetic_order": "none"}, "notes_on_the_results": {"notes": ["The plasma frequency is 2.84 eV along b, 2.55 at 3° from [10−1] and 2.40 at 4° from [101], with a root mean square of 2.60. On their own k-mesh, these sums have 0.42 states per eV and atom at the Fermi level.", "The resistivity times λ is 21.5 × 10⁻¹⁶ Ω m² along b, 27.2 at 9° from [10−1] and 30.6 at 8° from [101], with a harmonic mean of 25.8."]}, "run_times": {"this_property": ["r²SCAN single point with band energies, 7 runs (18 atoms, 150 k-points): from 17 s (bands at 75 k-points) to 1.7 min (bands at 1,270 k-points) on 16 vCPUs (AMD EPYC), summing to 5.6 min.", "BoltzTraP2, band interpolation and Boltzmann transport, 4 runs (18 atoms, 8 bands): from 2 s (75 irreducible k-points) to 6 s (1,270 irreducible k-points) on 4 vCPUs (Intel Xeon), summing to 14 s.", "Together these used 91 vCPU-minutes."]}}